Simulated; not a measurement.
{"formula": "PdTe2", "space_group": "Cmc2_1", "property": "electric field gradients and quadrupole couplings", "method": {"name": "r²SCAN+rVV10", "program": "our DFT code", "known_error": "In our tests on 74 crystals, 83 quadrupole couplings of various elements lay typically 10% from the measured ones, and within 25% four times in five, though small ones can be far off."}, "notes": ["The gradients are for atoms at rest. Vzz is the tensor's principal value of largest size. A coupling is the size of eQVzz/h, for the isotope's tabulated quadrupole moment Q (Stone, IAEA, INDC(NDS)-0833, 2021). A site's number counts its element's sites in the structure's order.", "Spin–orbit coupling is left out, which can move the gradients at and beside Te. In our tests it moved some heavy elements' by next to nothing, and Bi's in Bi₂Se₃ by over half.", "The gradient at Pd is what is left of large parts that cancel. In our repeats of gradients over 0.3 × 10²¹ V/m² that passed our other checks, our DFT code's and VASP's sizes differed by over a quarter at 3 of 36 sites of Pd and 12 of 55 of Pt."], "caution": "Some of these results are doubtful; see the notes after them.", "values": {"sites": {"Pd": {"Vzz_1e21_V_per_m2": 2.32, "asymmetry": 0.02, "Vzz_axis": "along c", "isotope": "105Pd", "quadrupole_coupling_size_MHz": 36.9, "highest_NQR_line_MHz": 11.1}, "Te1": {"Vzz_1e21_V_per_m2": 7.87, "asymmetry": 0.05}, "Te2": {"Vzz_1e21_V_per_m2": 9.27, "asymmetry": 0.06}}}, "structure": {"cell": {"a": 4.011, "b": 6.955, "c": 11.019}, "sites": [["Pd", "4a", 0, 0.1643, 0], ["Te", "4a", 0, 0.1691, 0.3747], ["Te", "4a", 0, 0.5024, 0.6256]], "relaxed_in": "r²SCAN+rVV10", "starting_structure": "a calculated one from the Open Quantum Materials Database"}, "ground_state": {"method": "r²SCAN+rVV10", "program": "our DFT code", "energy_above_hull_meV_per_atom": 33, "magnetic_order": "none"}, "notes_on_the_results": {"notes": ["By Löwdin's projections, Pd's d orbitals hold 9.15 electrons, and dxy + dx²−y² − (dxz + dyz)/2 − dz² is −0.03, with z along the axis of Vzz. These counts move charge from anions to cations, so they compare only between sites with like neighbours, and to about 0.03 electron. A positive imbalance makes Vzz more positive, but uneven p orbitals, which aren't counted, often outweigh it.", "At Te1 and Te2, a coarser mesh of k-points may change the gradient by up to a quarter, or by 0.04 × 10²¹ V/m² where it is small.", "The remaining notes are on the crystal's structure and ground state.", "The crystal's relaxation moved far from the starting structure.", "The crystal's structure is within 0.1 Å of space group P6_3mc.", "The crystal lies 33 meV per atom above another structure of this formula, a measured one (COD 2004955) in space group P-3m1."]}, "run_times": {"this_property": ["Our DFT code, r²SCAN+rVV10 single point with electric field gradients, 2 runs (6 atoms): 15 s (1,280 k-points) and 26 s (2,800 k-points) on 16 vCPUs (AMD EPYC).", "Our DFT code, r²SCAN+rVV10 single point (6 atoms, 576 k-points): 42 s on 4 vCPUs (AMD EPYC).", "Together these used 14 vCPU-minutes."]}}